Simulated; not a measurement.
{"molecule": "AlCl(NCO)", "what": "The cross section and rate for the ionisation of chloro(isocyanato)aluminium by electrons, with its polarisability, in the gas", "formula": "CAlClNO", "ligands": {"NCO": "isocyanato"}, "about": "Each species is calculated as one molecule in vacuum, in its lowest form found. Molecules are chosen to fill series, and some have never been made.", "series": ["The ions of MCl(NCO), in the gas", "The ions of Al(NCO)X, in the gas", "The ions of AlClX, in the gas", "The ions of AlClₙ(NCO), in the gas", "The ions of AlCl₂₋ₙ(NCO)ₙ, in the gas"], "method": {"structure": "The lowest form found of the neutral, a doublet, from starts that the learned potential OrbMol-v2 proposed. It was relaxed in ωB97X-D3(BJ), in PySCF.", "cross_section": "The binary-encounter-Bethe (BEB) model of Kim and Rudd (Phys. Rev. A 50, 3954), a formula with no fitted constant, on the binding and kinetic energies of Hartree–Fock orbitals from PySCF 2.15.1. Those are in def2-TZVP. The level with the largest share (96%) of the orbital that ωB97X-D3(BJ)'s ion lacks is moved to ωB97M-V's vertical ionisation energy, as is any that lies above that, and the others keep Hartree–Fock's energies, which are often too deep. The rates depend strongly on those levels, so they're rougher than the peak. It's the total over all the ions that a collision gives, but leaves out excitation followed by autoionisation. Orbitals of like energies are listed together. Atoms beyond Ne have that basis uncontracted, and SBKJC core potentials, after Huo and Kim (Chem. Phys. Lett. 319, 576). Ionisation from those cores is left out.", "on_G₀W₀'s_levels": "The same sum, on ωB97X-D3(BJ)'s orbitals in that basis, with their binding energies from PySCF's G₀W₀ (density-fitted, by analytic continuation), and with no level moved. Each estimates a band of the photoelectron spectrum, without spin–orbit coupling, though beyond about 20 eV a real band often breaks up into satellites. Levels that DFT puts deeper than 40 eV only keep DFT's energies, and are marked so. A level's make-up is Löwdin's, in the free atoms' orbitals. Each spin has levels of its own, which only roughly stand for the ion's multiplets.", "dipole_and_polarisability": "ωB97M-V without its VV10 term, in PySCF, with all electrons in x2c-TZVPPall and diffuse functions. The polarisability is the electronic part alone, from the dipole in small static fields."}, "checks_against_measurements": ["On 13 measured peak cross sections of main-group molecules (etchants, CO2 and halides of Si, Ga, Ge and Sn), BEB on Hartree–Fock's levels is off by a mean of 1.54 Å² (20.6%), and it misses the limits that were set beforehand (20% in values, 50% in their differences, and 85% of those with the right sign). Its mean signed error is -9.8%, and its largest is 3.71 Å². Its differences between related molecules are 38% off, and 10 of the 11 that are clearly not zero have the right sign. On those 13, BEB on G₀W₀'s levels is off by 22.7%, and misses the limits too. On 7 more (alcohols, oxides of nitrogen and C2H2), which are too few to judge, the two are off by 12.5% and 20.6%, or 16.1% and 19.5% with a rough value for SiMe4.", "The rates, and the cross sections away from the peak, aren't checked.", "On 240 measured photoelectron bands up to 20 eV, of 50 small closed-shell molecules with no metal (matched in order), G₀W₀ is off by a mean of 0.24 eV (1.6%) and at most 1.0 eV, which passes the limit of 3% that was set beforehand. On 58 measured first bands of closed shells, many with heavy atoms, G₀W₀ is off by a mean of 0.15 eV (1.3%) and at most 0.5 eV, which passes the limit of 3% that was set beforehand. Radicals' aren't checked.", "On 16 measured polarisabilities (of hydrides, halides, three metallocenes and OsO4), ωB97M-V is off by a mean of 0.31 Å³ (3.6%), which passes the limit of 6% that was set beforehand, as do its trends. It had no case like this one, so this counts as unchecked."], "vertical_ionisation_energy_eV": {"ωB97M-V": 8.62, "PBE0-D3(BJ)": 8.82, "r²SCAN-D4": 8.8, "B2GP-PLYP-D3(BJ)": 8.72, "CCSD(T)": 8.71}, "Hartree–Fock_orbitals_[binding_eV,kinetic_eV,electrons]": [[9.5, 16.5, 1, "moved to the ionisation energy"], [12.4, 44.4, 4], [13.1, 25.1, 3], [13.3, 28.3, 1], [14.6, 22.6, 1], [15.2, 22.2, 1], [17.7, 46.4, 4], [19.5, 61.0, 2], [21.0, 55.3, 2], [29.5, 14.3, 2], [33.9, 59.1, 2], [39.9, 75.1, 2], [310.3, 435.9, 2], [423.9, 601.8, 2], [560.9, 794.4, 2]], "BEB_cross_section_Å²": {"10 eV": 0.19, "12 eV": 0.454, "15 eV": 1.41, "20 eV": 3.47, "30 eV": 6.55, "50 eV": 9.11, "70 eV": 9.7, "100 eV": 9.5, "200 eV": 7.6, "500 eV": 4.5, "1000 eV": 2.74}, "its_peak": {"eV": 76, "Å²": 9.72}, "BEB_rate_coefficient_for_Maxwellian_electrons_m³_per_s": {"kT = 2 eV": {"value": 2.9e-16, "with_the_methods'_highest_and_lowest_ionisation_energies": [2.6e-16, 2.9e-16]}, "kT = 3 eV": {"value": 2.1e-15, "with_the_methods'_highest_and_lowest_ionisation_energies": [2e-15, 2.1e-15]}, "kT = 5 eV": {"value": 1.3e-14, "with_the_methods'_highest_and_lowest_ionisation_energies": [1.3e-14, 1.3e-14]}, "kT = 10 eV": {"value": 6.6e-14, "with_the_methods'_highest_and_lowest_ionisation_energies": [6.6e-14, 6.6e-14]}}, "on_G₀W₀'s_levels": {"G₀W₀_levels_[binding_eV,kinetic_eV,electrons,make-up]": [[9.1, 18.1, 1, "45% Al 3s, 27% Al 3p"], [11.6, 48.7, 4, "50% N 2p, 33% O 2p"], [12.5, 24.7, 4, "81% Cl 3p"], [14.0, 23.5, 1, "80% Cl 3p"], [14.4, 23.5, 1, "76% Cl 3p"], [16.1, 45.9, 4, "41% O 2p, 38% C 2p"], [17.3, 66.4, 2, "60% O 2p"], [18.6, 50.0, 2, "48% N 2p"], [25.2, 14.4, 2, "85% Cl 3s"], [28.9, 60.7, 2, "46% N 2s, 26% C 2p"], [34.1, 76.3, 2, "55% O 2s"], [283.5, 435.2, 2, "99% C 1s", "DFT's"], [392.6, 601.2, 2, "99% N 1s", "DFT's"], [524.3, 793.7, 2, "100% O 1s", "DFT's"]], "BEB_cross_section_Å²": {"10 eV": 0.105, "12 eV": 0.383, "15 eV": 1.61, "20 eV": 4.01, "30 eV": 7.41, "50 eV": 10.2, "70 eV": 10.8, "100 eV": 10.5, "200 eV": 8.34, "500 eV": 4.91, "1000 eV": 2.98}, "its_peak": {"eV": 74, "Å²": 10.8}, "BEB_rate_coefficient_for_Maxwellian_electrons_m³_per_s": {"kT = 2 eV": 2.7e-16, "kT = 3 eV": 2.2e-15, "kT = 5 eV": 1.4e-14, "kT = 10 eV": 7.5e-14}, "agreement": "Its first level, at 9.08 eV, is 5% above ωB97M-V's vertical ionisation energy. Its peak is 11% above that on Hartree–Fock's levels, and its rate at kT = 3 eV is 6% above theirs."}, "in_ωB97M-V": {"dipole_moment_D": 2.01, "mean_polarisability_Å³": 10.2}, "atoms_in_ωB97X-D3(BJ)_Å": "Al 0.000 0.000 0.000; Cl 1.826 0.922 0.466; O -1.394 -1.180 -3.644; C -0.864 -0.788 -2.682; N -0.295 -0.375 -1.708", "run_times": ["ωB97X-D3(BJ) relaxations of a neutral species, with its vibrations, and its single points in four functionals and with spin–orbit coupling, and its ions at that structure, its Hartree–Fock orbitals and its dipole in small fields, in PySCF (5 atoms): 320 s on 4 vCPUs (AMD EPYC).", "ωB97X-D3(BJ) single points of a neutral and its cation, with the neutral's Hartree–Fock orbitals and G0W0 levels, in PySCF (5 atoms): 41 s on 4 vCPUs (Intel Xeon)."]}